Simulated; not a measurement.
{"material": "monolayer arsenene on TiS₂", "family": "contacts to monolayer semiconductors", "design": {"channel": "arsenene", "contact": "TiS2", "face": null}, "system": "monolayer arsenene on TiS₂", "channel": "arsenene", "contact": "TiS₂", "contact_structure": "1T", "contact_face": "(0001)", "method": "One unstrained sheet on a slab of the contact, relaxed in r²SCAN+rVV10 by our DFT code, with 0.1 eV of Gaussian smearing, from a structure that the learned potential PET-MAD had chosen and relaxed. The free sheet's HSE06 band edges, with spin–orbit shifts from r²SCAN in VASP, are placed by the electrostatic potential at the sheet's innermost atoms. The values are the cells' weighted mean.", "check_against_measurements": {"summary": "Against published spectra of 18 monolayers on clean conductors (such as those of Bruix et al.), hole barriers were 0.20 eV off (root mean square, and 0.64 at worst), and the change from one channel to another 0.13 eV off, while three monolayer transistors' electron barriers (Xing et al. and Liu et al.) were 0.16 to 0.63 eV under the calculated ones. The change from one contact to another is much less sure: in those spectra it was 0.23 eV off, no better than predicting no change (0.20), and in devices, mostly of thicker flakes that were calculated as one sheet, it was 0.34 eV off against 0.42, a gain that rests on one laboratory's series, with only 5 of 14 large calculated changes measured at half their size or more. One more measured contact gave no result, as its relaxation didn't settle. A later comparison, with one spectrum each of MoSSe, WSSe, PtTe₂, phosphorene, arsenene and PbI₂ (such as that of Sakano et al.), was worse: their hole barriers were 0.38 eV off (0.73 for phosphorene), and a change of channel 0.41 eV, against 0.73 for predicting none. Beyond those, only the dichalcogenides of Mo and W, PtSe₂, InSe and GaSe were compared. The other properties, the metallic compounds and most of the other contacts weren't.", "properties": {"electron barrier": {"bar": "missed, with an error of 0.23 eV in a change of contact in spectra, against 0.20 for predicting no change, though it met the bar in devices and, over all the spectra, for a change of channel", "least_change_taken_as_resolved": "0.45 eV"}, "hole barrier": {"bar": "missed, with an error of 0.23 eV in a change of contact in spectra, against 0.20 for predicting no change, though it met the bar in devices and, over all the spectra, for a change of channel", "least_change_taken_as_resolved": "0.45 eV"}}, "failed": {"a barrier's change between two contacts, against spectra": "an error in a change of 0.23 eV, against a bar of 0.40 and 0.20 for predicting no change, though it beat that against devices"}}, "limits": "This is an ideal, clean and static contact to an undoped sheet, unlike a metal that is evaporated straight onto one. The free sheet's edges are moved rigidly, which leaves out the contact's screening of the gap and the mixing of their states. Barriers read from transistors can be far lower. Only pure Fe, Co and Ni have spin, and no charge density wave is looked for, though a contact's free top layer can relax into one. The sheet can shift one thin slab's work function by up to about 0.3 eV.", "definitions": "The electron barrier is the sheet's conduction edge less the Fermi level, and the hole barrier the Fermi level less its valence edge. The spacing is between the two facing planes of atoms. The work of separation parts the two without letting either relax.", "free_sheet": {"structure": "buckled honeycomb", "lattice_A": [3.559, 3.559], "ionisation_energy_eV": 5.683, "electron_affinity_eV": 3.578}, "values": {"electron_barrier_eV": 1.964, "hole_barrier_eV": 0.141, "work_function_of_slab_underside_eV": 5.994, "vacuum_level_change_on_adding_sheet_eV": -0.44, "rigid_work_of_separation_J_per_m2": 0.251, "spacing_between_outer_planes_A": 3.34}, "cells": [{"contact_thickness": "2 layers", "contact_strains": [0.0028, 0.0028], "area_A2": 131.66, "weight": 1, "values": {"electron_barrier_eV": 1.964, "hole_barrier_eV": 0.141, "work_function_of_slab_underside_eV": 5.994, "vacuum_level_change_on_adding_sheet_eV": -0.44, "rigid_work_of_separation_J_per_m2": 0.251, "spacing_between_outer_planes_A": 3.34}, "largest_force_eV_per_A": 0.005, "structure_from_learned_potential": {"cell_A": [[0.0, 12.33, 0.0], [-10.678, -6.165, 0.0], [0.0, 0.0, 27.428]], "symbols": ["As", "As", "As", "As", "As", "As", "As", "As", "As", "As", "As", "As", "As", "As", "As", "As", "As", "As", "As", "As", "As", "As", "As", "As", "S", "S", "S", "S", "S", "S", "S", "S", "S", "S", "S", "S", "S", "Ti", "Ti", "Ti", "Ti", "Ti", "Ti", "Ti", "Ti", "Ti", "Ti", "Ti", "Ti", "Ti", "S", "S", "S", "S", "S", "S", "S", "S", "S", "S", "S", "S", "S", "S", "S", "S", "S", "S", "S", "S", "S", "S", "S", "S", "S", "S", "Ti", "Ti", "Ti", "Ti", "Ti", "Ti", "Ti", "Ti", "Ti", "Ti", "Ti", "Ti", "Ti", "S", "S", "S", "S", "S", "S", "S", "S", "S", "S", "S", "S", "S"], "positions_A": [[-10.75, 4.774, 18.923], [-9.015, 5.801, 20.361], [-7.189, 4.779, 19.027], [-5.428, 5.818, 20.428], [-8.994, 7.848, 18.967], [-7.24, 8.906, 20.362], [-10.775, 10.962, 18.926], [-8.998, 11.975, 20.316], [-5.458, 7.854, 19.011], [-3.649, 8.918, 20.328], [-7.226, 10.937, 18.94], [-5.433, 11.968, 20.308], [-8.974, 14.029, 18.939], [-7.209, 15.03, 20.362], [-1.88, 7.877, 18.938], [-0.09, 8.894, 20.308], [-3.67, 10.946, 18.906], [-1.878, 11.979, 20.268], [-5.424, 14.04, 18.955], [-3.637, 15.052, 20.336], [-1.873, 14.051, 18.91], [-0.109, 15.066, 20.308], [-3.664, 17.144, 19.002], [-1.854, 18.162, 20.336], [0.008, 0.024, 15.659], [-0.823, 3.321, 15.678], [-3.293, 0.954, 15.664], [-5.733, -1.419, 15.672], [-8.189, -3.782, 15.658], [-1.646, 6.632, 15.669], [-4.124, 4.267, 15.635], [-6.582, 1.92, 15.663], [-9.03, -0.463, 15.696], [-2.454, 9.961, 15.664], [-4.913, 7.58, 15.631], [-7.39, 5.243, 15.627], [-9.86, 2.871, 15.675], [-1.362, 1.43, 14.246], [-2.184, 4.741, 14.25], [-4.654, 2.376, 14.234], [-7.115, 0.012, 14.269], [-9.573, -2.36, 14.27], [-3.004, 8.065, 14.237], [-5.471, 5.696, 14.204], [-7.945, 3.331, 14.242], [-10.402, 0.955, 14.272], [-3.826, -0.94, 14.247], [-6.284, -3.307, 14.239], [-8.756, 6.654, 14.228], [-0.546, 10.443, 14.246], [-1.913, -0.465, 12.846], [-2.733, 2.849, 12.843], [-5.208, 0.474, 12.85], [-7.666, -1.878, 12.858], [-10.129, -4.243, 12.848], [-3.541, 6.167, 12.831], [-6.031, 3.791, 12.828], [-8.492, 1.424, 12.86], [-0.262, 5.225, 12.863], [-4.369, 9.495, 12.841], [-6.842, 7.134, 12.825], [-9.314, 4.753, 12.839], [-1.08, 8.538, 12.852], [0.0, 0.0, 9.815], [-0.821, 3.32, 9.815], [-3.286, 0.948, 9.815], [-5.75, -1.423, 9.815], [-8.214, -3.794, 9.815], [-1.643, 6.639, 9.815], [-4.107, 4.268, 9.815], [-6.571, 1.897, 9.815], [-9.035, -0.474, 9.815], [-2.464, 9.959, 9.815], [-4.928, 7.588, 9.815], [-7.393, 5.217, 9.815], [-9.857, 2.845, 9.815], [-1.369, 1.423, 8.408], [-2.19, 4.742, 8.408], [-4.655, 2.371, 8.408], [-7.119, 0.0, 8.408], [-9.583, -2.371, 8.408], [-3.012, 8.062, 8.408], [-5.476, 5.691, 8.408], [-7.94, 3.32, 8.408], [-10.404, 0.948, 8.408], [-3.833, -0.948, 8.408], [-6.297, -3.32, 8.408], [-8.762, 6.639, 8.408], [-0.548, 10.433, 8.408], [-1.917, -0.474, 7.0], [-2.738, 2.845, 7.0], [-5.202, 0.474, 7.0], [-7.666, -1.897, 7.0], [-10.131, -4.268, 7.0], [-3.559, 6.165, 7.0], [-6.024, 3.794, 7.0], [-8.488, 1.423, 7.0], [-0.274, 5.217, 7.0], [-4.381, 9.485, 7.0], [-6.845, 7.114, 7.0], [-9.309, 4.742, 7.0], [-1.095, 8.536, 7.0]]}, "structure_after_dft": {"cell_A": [[0.0, 12.33, 0.0], [-10.678, -6.165, 0.0], [0.0, 0.0, 27.428]], "symbols": ["As", "As", "As", "As", "As", "As", "As", "As", "As", "As", "As", "As", "As", "As", "As", "As", "As", "As", "As", "As", "As", "As", "As", "As", "S", "S", "S", "S", "S", "S", "S", "S", "S", "S", "S", "S", "S", "Ti", "Ti", "Ti", "Ti", "Ti", "Ti", "Ti", "Ti", "Ti", "Ti", "Ti", "Ti", "Ti", "S", "S", "S", "S", "S", "S", "S", "S", "S", "S", "S", "S", "S", "S", "S", "S", "S", "S", "S", "S", "S", "S", "S", "S", "S", "S", "Ti", "Ti", "Ti", "Ti", "Ti", "Ti", "Ti", "Ti", "Ti", "Ti", "Ti", "Ti", "Ti", "S", "S", "S", "S", "S", "S", "S", "S", "S", "S", "S", "S", "S"], "positions_A": [[-10.756, 4.774, 18.918], [-9.019, 5.805, 20.345], [-7.198, 4.781, 19.021], [-5.43, 5.814, 20.405], [-8.995, 7.856, 18.964], [-7.239, 8.908, 20.349], [-10.78, 10.962, 18.926], [-8.998, 11.974, 20.307], [-5.451, 7.856, 19.01], [-3.646, 8.919, 20.323], [-7.228, 10.935, 18.932], [-5.436, 11.966, 20.293], [-8.977, 14.028, 18.935], [-7.21, 15.029, 20.348], [-1.88, 7.872, 18.943], [-0.086, 8.893, 20.302], [-3.669, 10.943, 18.903], [-1.879, 11.977, 20.261], [-5.43, 14.04, 18.948], [-3.638, 15.046, 20.323], [-1.875, 14.048, 18.905], [-0.111, 15.069, 20.3], [-3.662, 17.136, 19.002], [-1.853, 18.159, 20.334], [0.003, 0.013, 15.61], [-0.821, 3.32, 15.619], [-3.289, 0.951, 15.612], [-5.741, -1.419, 15.616], [-8.202, -3.785, 15.608], [-1.642, 6.634, 15.615], [-4.113, 4.266, 15.596], [-6.578, 1.906, 15.611], [-9.033, -0.469, 15.632], [-2.458, 9.96, 15.612], [-4.92, 7.587, 15.594], [-7.392, 5.229, 15.593], [-9.86, 2.857, 15.618], [-1.371, 1.431, 14.202], [-2.191, 4.747, 14.207], [-4.659, 2.372, 14.202], [-7.119, 0.0, 14.216], [-9.583, -2.363, 14.217], [-3.003, 8.064, 14.204], [-5.474, 5.695, 14.196], [-7.939, 3.326, 14.206], [-10.4, 0.954, 14.219], [-3.83, -0.948, 14.201], [-6.293, -3.316, 14.204], [-8.76, 6.651, 14.202], [-0.542, 10.441, 14.203], [-1.915, -0.469, 12.805], [-2.737, 2.846, 12.803], [-5.206, 0.475, 12.806], [-7.666, -1.886, 12.81], [-10.13, -4.255, 12.806], [-3.55, 6.166, 12.798], [-6.028, 3.793, 12.797], [-8.492, 1.423, 12.811], [-0.267, 5.221, 12.813], [-4.373, 9.49, 12.802], [-6.843, 7.125, 12.796], [-9.312, 4.75, 12.801], [-1.087, 8.537, 12.808], [0.0, 0.0, 9.856], [-0.821, 3.32, 9.856], [-3.286, 0.948, 9.856], [-5.75, -1.423, 9.856], [-8.214, -3.794, 9.856], [-1.643, 6.639, 9.856], [-4.107, 4.268, 9.856], [-6.571, 1.897, 9.856], [-9.035, -0.474, 9.856], [-2.464, 9.959, 9.856], [-4.928, 7.588, 9.856], [-7.393, 5.217, 9.856], [-9.857, 2.845, 9.856], [-1.369, 1.423, 8.455], [-2.19, 4.742, 8.455], [-4.655, 2.371, 8.455], [-7.119, 0.0, 8.455], [-9.583, -2.371, 8.455], [-3.012, 8.062, 8.455], [-5.476, 5.691, 8.455], [-7.94, 3.32, 8.455], [-10.404, 0.948, 8.455], [-3.833, -0.948, 8.455], [-6.297, -3.32, 8.455], [-8.762, 6.639, 8.455], [-0.548, 10.433, 8.455], [-1.917, -0.474, 7.051], [-2.738, 2.845, 7.051], [-5.202, 0.474, 7.051], [-7.666, -1.897, 7.051], [-10.131, -4.268, 7.051], [-3.559, 6.165, 7.051], [-6.024, 3.794, 7.051], [-8.488, 1.423, 7.051], [-0.274, 5.217, 7.051], [-4.381, 9.485, 7.051], [-6.845, 7.114, 7.051], [-9.309, 4.742, 7.051], [-1.095, 8.536, 7.051]]}}], "run_times": ["starting structure from the learned potential PET-MAD (102 atoms): 28 s on 16 vCPUs (AMD EPYC).", "r²SCAN+rVV10 relaxation in our DFT code (102 atoms): 303 s on 60 vCPUs (AMD EPYC).", "r²SCAN+rVV10 single point in our DFT code (102 atoms): 202 s on 60 vCPUs (Intel Xeon).", "r²SCAN+rVV10 single points on the whole and its two parts in our DFT code (102 atoms): 122 s on 60 vCPUs (AMD EPYC)."]}